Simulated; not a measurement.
{"formula": "Y2Zr3Zn2", "space_group": "R3m", "property": "plasma frequency and Fermi velocity", "method": {"name": "r²SCAN", "program": "The DFT code and BoltzTraP2 26.3.1", "known_error": "In our tests on 28 metals, its plasma frequencies missed the measured ones by 13% in the median and were mostly too high, most of all in the magnets Fe and FeSn, at 1.7 and 2.6 times the measured."}, "notes": ["BoltzTraP2 interpolated the bands from 968 irreducible k-points. The sums over the Fermi surface are at 300 K, without spin–orbit coupling. The plasma frequency is Drude's, unscreened. All electrons are taken to have one mean free path λ, which isn't calculated. Correlations that make electrons heavier are left out."], "structure": {"cell": {"a": 4.982, "c": 22.344}, "sites": [["Y", "3a", 0, 0, 0], ["Y", "3a", 0, 0, 0.4324], ["Zr", "3a", 0, 0, 0.1753], ["Zr", "3a", 0, 0, 0.5791], ["Zr", "3a", 0, 0, 0.8448], ["Zn", "3a", 0, 0, 0.2993], ["Zn", "3a", 0, 0, 0.7108]], "relaxed_in": "r²SCAN", "starting_structure": "a calculated one from the Open Quantum Materials Database"}, "values": {"plasma_frequency_eV": 1.25, "rms_fermi_velocity_1e5_m_per_s": 2.33, "resistivity_times_mean_free_path_1e-16_ohm_m2": 79.0, "lowest_plasma_frequency_eV": 0.86, "highest_plasma_frequency_eV": 1.41, "resistivity_times_mean_free_path_along_best_axis_1e-16_ohm_m2": 64.5, "resistivity_times_mean_free_path_along_worst_axis_1e-16_ohm_m2": 143}, "ground_state": {"method": "r²SCAN", "program": "dft", "energy_above_hull_meV_per_atom": 50, "magnetic_order": "none"}, "notes_on_the_results": {"notes": ["The plasma frequency is 1.41 eV in the ab plane and 0.86 along c, with a root mean square of 1.25. On their own k-mesh, these sums have 0.25 states per eV and atom at the Fermi level.", "The resistivity times λ is 64.5 × 10⁻¹⁶ Ω m² in the ab plane and 143 along c, with a harmonic mean of 79.0."]}, "run_times": {"this_property": ["r²SCAN single point with band energies, 2 runs (7 atoms, 320 k-points): 19 s (bands at 58 k-points) and 27 s (bands at 132 k-points) on 4 vCPUs (AMD EPYC).", "r²SCAN single point with band energies, 5 runs (7 atoms, 320 k-points): from 14 s (bands at 396 k-points) to 27 s (bands at 968 k-points) on 16 vCPUs (AMD EPYC), summing to 98 s.", "BoltzTraP2, band interpolation and Boltzmann transport, 4 runs (7 atoms, 6 bands): from 3 s (58 irreducible k-points) to 6 s (968 irreducible k-points) on 4 vCPUs (AMD EPYC), summing to 16 s.", "Together these used 30 vCPU-minutes."]}}